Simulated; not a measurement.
{"formula": "Cu2InSe2S", "space_group": "Cc", "property": "electric field gradients and quadrupole couplings", "method": {"name": "r²SCAN", "program": "dft", "known_error": "In our tests on 74 crystals, 83 quadrupole couplings of various elements lay typically 10% from the measured ones, and within 25% four times in five, though small ones can be far off."}, "notes": ["The gradients are for atoms at rest. Vzz is the tensor's principal value of largest size. A coupling is the size of eQVzz/h, for the isotope's tabulated quadrupole moment Q (Stone, IAEA, INDC(NDS)-0833, 2021). A site's number counts its element's sites in the structure's order.", "Spin–orbit coupling is left out, which can move the gradients at and beside In. In our tests it moved some heavy elements' by next to nothing, and Bi's in Bi₂Se₃ by over half."], "caution": "Some of these results are doubtful; see the notes after them.", "structure": {"cell": {"a": 6.867, "b": 11.874, "c": 6.803, "beta": 109.13}, "sites": [["Cu", "4a", 0, 0.0886, 0], ["Cu", "4a", 0.0327, 0.246, 0.483], ["In", "4a", 0.0203, 0.4058, 0.0096], ["Se", "4a", 0.3757, 0.0958, 0.1038], ["Se", "4a", 0.4181, 0.4154, 0.1314], ["S", "4a", 0.3806, 0.2632, 0.6319]], "relaxed_in": "r²SCAN", "starting_structure": "a calculated one from the Open Quantum Materials Database"}, "values": {"sites": {"Cu1": {"Vzz_1e21_V_per_m2": -1.26, "asymmetry": 0.85, "Vzz_axis": "at 31° to its shortest bond (to S)", "isotope": "63Cu", "quadrupole_coupling_size_MHz": 6.71, "highest_NQR_line_MHz": 3.73}, "Cu2": {"Vzz_1e21_V_per_m2": 1.3, "asymmetry": 0.51, "Vzz_axis": "at 78° to its shortest bond (to S)", "isotope": "63Cu", "quadrupole_coupling_size_MHz": 6.9, "highest_NQR_line_MHz": 3.6}, "In": {"Vzz_1e21_V_per_m2": -3.71, "asymmetry": 0.96, "isotope": "115In", "quadrupole_coupling_size_MHz": 69.3, "highest_NQR_line_MHz": 10.6}, "Se1": {"Vzz_1e21_V_per_m2": -11.5, "asymmetry": 0.45}, "Se2": {"Vzz_1e21_V_per_m2": 11.1, "asymmetry": 0.16}, "S": {"Vzz_1e21_V_per_m2": 4.8, "asymmetry": 0.09, "isotope": "33S", "quadrupole_coupling_size_MHz": 8.05, "highest_NQR_line_MHz": 4.03}}}, "ground_state": {"method": "r²SCAN", "program": "dft", "energy_above_hull_meV_per_atom": 4, "magnetic_order": "none"}, "notes_on_the_results": {"notes": ["By Löwdin's projections, Cu1's d orbitals hold 9.69 electrons, and dxy + dx²−y² − (dxz + dyz)/2 − dz² is −0.01, with z along the axis of Vzz; Cu2's d orbitals hold 9.70 electrons, and dxy + dx²−y² − (dxz + dyz)/2 − dz² is −0.01, with z along the axis of Vzz. These counts move charge from anions to cations, so they compare only between sites with like neighbours, and to about 0.03 electron. A positive imbalance makes Vzz more positive, but uneven p orbitals, which aren't counted, often outweigh it.", "At In, Se1, Se2 and S, a coarser mesh of k-points may change the gradient by up to a quarter, or by 0.04 × 10²¹ V/m² where it is small.", "Where the asymmetry is near 1, Vzz's sign and axis say little."]}, "run_times": {"this_property": ["r²SCAN single point with electric field gradients, 2 runs (12 atoms): 35 s (392 k-points) and 56 s (720 k-points) on 16 vCPUs (AMD EPYC).", "r²SCAN single point (12 atoms, 392 k-points): 51 s on 16 vCPUs (AMD EPYC).", "Together these used 38 vCPU-minutes."]}}